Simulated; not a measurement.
{"formula": "Zr2IrGe2", "space_group": "P4/mbm", "property": "Mössbauer parameters", "of": {"nucleus": "193Ir"}, "method": {"name": "r²SCAN", "program": "dft", "known_error": "These runs use's own PAW data, which differ from the ground state's."}, "notes": ["Spin–orbit coupling is left out, which can move the gradients at and beside Ir. In our tests it moved some heavy elements' by next to nothing, and Bi's in Bi₂Se₃ by over half."], "structure": {"cell": {"a": 6.4, "c": 4.277}, "sites": [["Zr", "4g", 0.169, 0.669, 0], ["Ir", "2b", 0, 0, 0.5], ["Ge", "4h", 0.3625, 0.8625, 0.5]], "relaxed_in": "r²SCAN", "starting_structure": "a calculated one from the Alexandria database"}, "values": {"sites": {"Ir": {"isomer_shift_mm_per_s": -0.53, "quadrupole_splitting_mm_per_s": -2.14, "Vzz_1e21_V_per_m2": -13.9, "asymmetry": 0, "Vzz_axis": "along c"}}}, "ground_state": {"method": "r²SCAN", "program": "dft", "energy_above_hull_meV_per_atom": 42, "magnetic_order": "none"}, "notes_on_the_results": {"notes": ["The parameters are for atoms at rest. Velocities are for the γ ray of 73 keV. The splitting has the sign of eQVzz, for the ground level's tabulated quadrupole moment Q of +751 mb (Stone, IAEA, INDC(NDS)-0833, 2021).", "By Löwdin's projections in the DFT code, Ir's d orbitals hold 8.05 electrons, and dxy + dx²−y² − (dxz + dyz)/2 − dz² is −0.28, with z along the axis of Vzz. These counts move charge from anions to cations, so they compare only between sites with like neighbours, and to about 0.03 electron. A positive imbalance makes Vzz more positive, but uneven p orbitals, which aren't counted, often outweigh it.", "The isomer shift is against Ir metal, from the density at the nucleus by a straight line that is fitted to the measured shifts of 7 sites. So few sites make the known error itself unsure, and five of them are complex ions, which we calculated in salts of our own choice."]}, "run_times": {"this_property": ["r²SCAN single point with electric field gradients (10 atoms, 2,106 k-points): 1.8 min on 4 vCPUs (Intel Xeon).", "r²SCAN single point with electric field gradients on a coarser k-mesh as a check (10 atoms, 1,000 k-points): 69 s on 4 vCPUs (Intel Xeon).", "r²SCAN single point (10 atoms, 504 k-points): 38 s on 4 vCPUs (Intel Xeon).", "Together these used 14 vCPU-minutes."]}}